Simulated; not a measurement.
{"formula": "Sr6RhPt", "space_group": "P-31c", "property": "electric field gradients and quadrupole couplings", "method": {"name": "r²SCAN", "program": "dft", "known_error": "These runs use's own PAW data, which differ from the ground state's."}, "notes": ["The gradients are for atoms at rest. Vzz is the tensor's principal value of largest size. A coupling is the size of eQVzz/h, for the isotope's tabulated quadrupole moment Q (Stone, IAEA, INDC(NDS)-0833, 2021).", "Spin–orbit coupling is left out, which can move the gradients at and beside Pt. In our tests it moved some heavy elements' by next to nothing, and Bi's in Bi₂Se₃ by over half.", "We haven't compared a gradient at Pt with measurement, so the known error doesn't cover it."], "caution": "Some of these results are doubtful; see the notes after them.", "structure": {"cell": {"a": 7.366, "c": 14.195}, "sites": [["Sr", "12i", 0.0112, 0.3319, 0.123], ["Rh", "2b", 0, 0, 0], ["Pt", "2c", "1/3", "2/3", 0.25]], "relaxed_in": "r²SCAN", "starting_structure": "a calculated one from the Alexandria database"}, "values": {"sites": {"Sr": {"Vzz_1e21_V_per_m2": -6.35, "asymmetry": 0.24, "isotope": "87Sr", "quadrupole_coupling_size_MHz": 46.9, "highest_NQR_line_MHz": 7.77}, "Rh": {"Vzz_1e21_V_per_m2": 0.39, "asymmetry": 0.0}, "Pt": {"Vzz_1e21_V_per_m2": 0.94, "asymmetry": 0.0, "Vzz_axis": "along c"}}}, "ground_state": {"method": "r²SCAN", "program": "dft", "energy_above_hull_meV_per_atom": 1, "magnetic_order": null}, "notes_on_the_results": {"notes": ["By Löwdin's projections in the DFT code, Pt's d orbitals hold 9.21 electrons, and dxy + dx²−y² − (dxz + dyz)/2 − dz² is +0.01, with z along the axis of Vzz. These counts move charge from anions to cations, so they compare only between sites with like neighbours, and to about 0.03 electron. A positive imbalance makes Vzz more positive, but uneven p orbitals, which aren't counted, often outweigh it.", "The gradient at Pt is what is left of large parts that cancel.", "At Sr and Rh, a coarser mesh of k-points may change the gradient by up to a quarter, or by 0.04 × 10²¹ V/m² where it is small."]}, "run_times": {"this_property": ["r²SCAN single point with electric field gradients (16 atoms, 405 k-points): 2.0 min on 4 vCPUs (Intel Xeon).", "r²SCAN single point with electric field gradients on a coarser k-mesh as a check (16 atoms, 196 k-points): 2.3 min on 4 vCPUs (Intel Xeon).", "r²SCAN single point (16 atoms, 196 k-points): 18 s on 16 vCPUs (AMD EPYC).", "Together these used 22 vCPU-minutes."]}}